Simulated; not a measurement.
{"formula": "HoNiSn", "space_group": "P-62m", "property": "Bader charges", "method": {"name": "r²SCAN, with Bader's analysis of the density", "program": "our DFT code", "known_error": "In our tests on ten compounds of lanthanides with 4f in the core, our DFT code's charge on the lanthanide was 0.03 to 0.08 e higher than VASP's, and no other element's differed by more."}, "notes": ["Sites are numbered by element in the order of the structure's list, and are given only where an element's atoms differ by 0.05 e or more.", "A Bader charge is not an oxidation state: in a salt it's usually smaller, and in an alloy it also counts how the atoms share the space.", "Our own script averages the atoms' charges, and gives any maximum of the density on a bond between two like atoms of a non-metal or metalloid to those atoms.", "Electrons between the atoms, as in an electride, count as an atom's unless the density has a maximum there.", "The values leave out spin–orbit coupling.", "The remaining notes are on the crystal's structure and ground state.", "A real form can lie above another if it is made at high pressure or temperature. DFT can also misrank two forms, as r²SCAN puts rutile above anatase, and hcp Co above bcc.", "Ho is calculated as trivalent, with its 4f electrons held in the core, so their moment and levels are left out. Its PAW file is pslibrary's, regenerated with an added f projector that was set by agreement with VASP.", "The ground state's values with spin–orbit coupling are our DFT code's without it, plus the changes that VASP finds in r²SCAN, since our DFT code can't add it with our PAW files that hold 4f electrons in the core."], "caution": "The crystal's structure or ground state is in some doubt; see the notes after the results.", "structure": {"cell": {"a": 7.202, "c": 3.897}, "sites": [["Ho", "3f", 0.4083, 0, 0], ["Ni", "1a", 0, 0, 0], ["Ni", "2d", "1/3", "2/3", 0.5], ["Sn", "3g", 0.7436, 0, 0.5]], "relaxed_in": "r²SCAN", "starting_structure": "a calculated one from the Materials Project"}, "values": {"mean_charges_e": {"Ho": 1.49, "Ni": -1.0, "Sn": -0.49}, "charges_of_unlike_sites_e": {"Ni1": -0.77, "Ni2": -1.11}, "mean_basin_volumes_Å3": {"Ho": 16.4, "Ni": 18.2, "Sn": 23.8}}, "ground_state": {"method": "r²SCAN", "program": "our DFT code", "energy_above_hull_meV_per_atom": 9, "magnetic_order_without_4f_moments": "none"}, "notes_on_the_results": {"notes": ["The remaining notes are on the crystal's structure and ground state.", "The crystal lies 9 meV per atom above another structure of this formula, one from the Materials Project in space group Pnma."]}, "run_times": {"this_property": ["Our DFT code, r²SCAN single point with Bader charges (9 atoms, 637 k-points): 61 s on 4 vCPUs (AMD EPYC)."]}}